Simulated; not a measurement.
{"series": "A free film of antipolar orthorhombic (Pbca) ZrO2 with (211) faces, at its crystal's own lattice, bare", "what_changes": "the thickness", "about": "These values are gathered from the members' own records, and the series may have further members that aren't given here. A pair of members is compared in the methods that have both. The methods disagree on it if two put it in opposite orders, each by more than any stated margin, and it's otherwise too close to tell if one is within that margin. Signs are counted likewise. A percentage is null where the mean size is within the margin. Agreement between methods doesn't show that they're right.", "quantities": [{"quantity": "the mean surface energy of its two faces, in J/m²", "methods_and_checks": ["Single points, in VASP unless another code is named, on r²SCAN+rVV10 structures that the learned potential PET-MAD searched, at 0 K with static nuclei. One-shot HSE06 is HSE06's energy and levels on r²SCAN+rVV10's orbitals, without self-consistency. r²SCAN+rVV10's bare surface energies, as means over Wulff shapes, against 17 measured on oxides, nearly all by calorimetry on powders: 28% off on average (our mark is 25%), and 7 are too large in size; the changes between them are 79% off (mark 50%), and 37 of 49 go the right way. This missed our marks. The measurements disagree too: monoclinic ZrO2 has 3.45 J/m² by its heat of solution (Radha et al., 2009), and 1.93 by that of adsorbing water (Drazin and Castro, 2015). r²SCAN+rVV10's shifts of the outer atoms, against 18 from diffraction on TiO2, Al2O3, MgO and ZnO: 64% off on average (our mark is 40%), and 12 are too large in size; 16 of 18 have the right sign. This missed our marks. A search with twice the effort, from another seed, found a lower form, by over 0.02 J/m², in 0 of 40 bare films that keep their phase. The largest gain was 0.00 J/m², or 0% of their mean surface energy. The records give the forms so found, but a film with no such start may have missed as much."], "members": [{"member": "2 layers", "note": "A film that we count as having left this phase is 0.06 J/m² lower in r²SCAN+rVV10.", "r²SCAN+rVV10": 1.465, "r²SCAN": 1.239, "PBEsol": 1.189, "LDA": 1.429, "one-shot HSE06": 1.145}, {"member": "3 layers", "r²SCAN+rVV10": 1.483, "r²SCAN": 1.246, "PBEsol": 1.195, "LDA": 1.436, "one-shot HSE06": 1.15}, {"member": "4 layers", "r²SCAN+rVV10": 1.483, "r²SCAN": 1.243, "PBEsol": 1.193, "LDA": 1.436, "one-shot HSE06": 1.146}, {"member": "5 layers", "r²SCAN+rVV10": 1.485, "r²SCAN": 1.244, "PBEsol": 1.193, "LDA": 1.434, "one-shot HSE06": 1.147}], "agreement": {"margin": 0.02, "all methods": {"on_each_member's_sign": {"agree": 4, "disagree": 0}, "on_each_pair's_order": {"agree": 0, "disagree": 0, "too_close_to_tell": 6}}, "r²SCAN against r²SCAN+rVV10": {"on_each_member's_sign": {"agree": 4, "disagree": 0}, "on_each_pair's_order": {"agree": 0, "disagree": 0, "too_close_to_tell": 6}, "mean_difference": -0.236, "mean_absolute_difference_as_percent_of_the_mean_size": 16.0, "mean_absolute_difference_in_changes_between_members_as_percent_of_their_mean_size": null}, "PBEsol against r²SCAN+rVV10": {"on_each_member's_sign": {"agree": 4, "disagree": 0}, "on_each_pair's_order": {"agree": 0, "disagree": 0, "too_close_to_tell": 6}, "mean_difference": -0.287, "mean_absolute_difference_as_percent_of_the_mean_size": 19.4, "mean_absolute_difference_in_changes_between_members_as_percent_of_their_mean_size": null}, "LDA against r²SCAN+rVV10": {"on_each_member's_sign": {"agree": 4, "disagree": 0}, "on_each_pair's_order": {"agree": 0, "disagree": 0, "too_close_to_tell": 6}, "mean_difference": -0.0453, "mean_absolute_difference_as_percent_of_the_mean_size": 3.1, "mean_absolute_difference_in_changes_between_members_as_percent_of_their_mean_size": null}, "one-shot HSE06 against r²SCAN+rVV10": {"on_each_member's_sign": {"agree": 4, "disagree": 0}, "on_each_pair's_order": {"agree": 0, "disagree": 0, "too_close_to_tell": 6}, "mean_difference": -0.332, "mean_absolute_difference_as_percent_of_the_mean_size": 22.4, "mean_absolute_difference_in_changes_between_members_as_percent_of_their_mean_size": null}}}, {"quantity": "the film's energy over the compound's usual crystal, in meV per cation", "methods_and_checks": ["Single points, in VASP unless another code is named, on r²SCAN+rVV10 structures that the learned potential PET-MAD searched, at 0 K with static nuclei. One-shot HSE06 is HSE06's energy and levels on r²SCAN+rVV10's orbitals, without self-consistency. r²SCAN+rVV10's bare surface energies, as means over Wulff shapes, against 17 measured on oxides, nearly all by calorimetry on powders: 28% off on average (our mark is 25%), and 7 are too large in size; the changes between them are 79% off (mark 50%), and 37 of 49 go the right way. This missed our marks. The measurements disagree too: monoclinic ZrO2 has 3.45 J/m² by its heat of solution (Radha et al., 2009), and 1.93 by that of adsorbing water (Drazin and Castro, 2015). r²SCAN+rVV10's shifts of the outer atoms, against 18 from diffraction on TiO2, Al2O3, MgO and ZnO: 64% off on average (our mark is 40%), and 12 are too large in size; 16 of 18 have the right sign. This missed our marks. A search with twice the effort, from another seed, found a lower form, by over 0.02 J/m², in 0 of 40 bare films that keep their phase. The largest gain was 0.00 J/m², or 0% of their mean surface energy. The records give the forms so found, but a film with no such start may have missed as much."], "members": [{"member": "2 layers", "note": "A film that we count as having left this phase is 0.06 J/m² lower in r²SCAN+rVV10.", "r²SCAN+rVV10": 1061.6, "r²SCAN": 920.1, "PBEsol": 886.0, "LDA": 1041.6, "one-shot HSE06": 867.7}, {"member": "3 layers", "r²SCAN+rVV10": 723.4, "r²SCAN": 630.2, "PBEsol": 607.1, "LDA": 706.8, "one-shot HSE06": 599.3}, {"member": "4 layers", "r²SCAN+rVV10": 547.8, "r²SCAN": 481.3, "PBEsol": 464.8, "LDA": 536.5, "one-shot HSE06": 461.8}, {"member": "5 layers", "r²SCAN+rVV10": 443.0, "r²SCAN": 393.2, "PBEsol": 380.0, "LDA": 434.1, "one-shot HSE06": 380.4}], "agreement": {"margin": 3.0, "all methods": {"on_each_member's_sign": {"agree": 4, "disagree": 0}, "on_each_pair's_order": {"agree": 6, "disagree": 0}}, "r²SCAN against r²SCAN+rVV10": {"on_each_member's_sign": {"agree": 4, "disagree": 0}, "on_each_pair's_order": {"agree": 6, "disagree": 0}, "mean_difference": -87.7, "mean_absolute_difference_as_percent_of_the_mean_size": 12.6, "mean_absolute_difference_in_changes_between_members_as_percent_of_their_mean_size": 14.9}, "PBEsol against r²SCAN+rVV10": {"on_each_member's_sign": {"agree": 4, "disagree": 0}, "on_each_pair's_order": {"agree": 6, "disagree": 0}, "mean_difference": -109.0, "mean_absolute_difference_as_percent_of_the_mean_size": 15.8, "mean_absolute_difference_in_changes_between_members_as_percent_of_their_mean_size": 18.3}, "LDA against r²SCAN+rVV10": {"on_each_member's_sign": {"agree": 4, "disagree": 0}, "on_each_pair's_order": {"agree": 6, "disagree": 0}, "mean_difference": -14.2, "mean_absolute_difference_as_percent_of_the_mean_size": 2.0, "mean_absolute_difference_in_changes_between_members_as_percent_of_their_mean_size": 1.9}, "one-shot HSE06 against r²SCAN+rVV10": {"on_each_member's_sign": {"agree": 4, "disagree": 0}, "on_each_pair's_order": {"agree": 6, "disagree": 0}, "mean_difference": -117.0, "mean_absolute_difference_as_percent_of_the_mean_size": 16.8, "mean_absolute_difference_in_changes_between_members_as_percent_of_their_mean_size": 21.3}}}, {"quantity": "the film's gap, in eV", "methods_and_checks": ["Single points, in VASP unless another code is named, on r²SCAN+rVV10 structures that the learned potential PET-MAD searched, at 0 K with static nuclei. One-shot HSE06 is HSE06's energy and levels on r²SCAN+rVV10's orbitals, without self-consistency. The crystals' ionisation energies in HSE06, one-shot or self-consistent, against 9 from photoemission on oxides and GaN: 7% off on average (our mark is 10%), and 3 are too large in size; the changes between them are 71% off (mark 50%), and 24 of 27 go the right way. This missed our marks. A search with twice the effort, from another seed, found a lower form, by over 0.02 J/m², in 0 of 40 bare films that keep their phase. The largest gain was 0.00 J/m², or 0% of their mean surface energy. The records give the forms so found, but a film with no such start may have missed as much. One-shot gaps are wider than self-consistent ones by 10% in TiO2, 32% in CeO2, and within 5% of them in our other compounds that had both."], "members": [{"member": "2 layers", "note": "A film that we count as having left this phase is 0.06 J/m² lower in r²SCAN+rVV10.", "r²SCAN+rVV10": 3.99, "one-shot HSE06": 5.19}, {"member": "3 layers", "r²SCAN+rVV10": 3.94, "one-shot HSE06": 5.13}, {"member": "4 layers", "r²SCAN+rVV10": 4.02, "one-shot HSE06": 5.21}, {"member": "5 layers", "r²SCAN+rVV10": 4.0, "one-shot HSE06": 5.19}], "agreement": {"margin": 0.05, "one-shot HSE06 against r²SCAN+rVV10": {"on_each_member's_sign": {"agree": 4, "disagree": 0}, "on_each_pair's_order": {"agree": 2, "disagree": 0, "too_close_to_tell": 4}, "mean_difference": 1.19, "mean_absolute_difference_as_percent_of_the_mean_size": 29.9, "mean_absolute_difference_in_changes_between_members_as_percent_of_their_mean_size": null}}}, {"quantity": "the crystal's ionisation energy through the film's faces, as their mean, in eV", "methods_and_checks": ["Single points, in VASP unless another code is named, on r²SCAN+rVV10 structures that the learned potential PET-MAD searched, at 0 K with static nuclei. One-shot HSE06 is HSE06's energy and levels on r²SCAN+rVV10's orbitals, without self-consistency. The crystals' ionisation energies in HSE06, one-shot or self-consistent, against 9 from photoemission on oxides and GaN: 7% off on average (our mark is 10%), and 3 are too large in size; the changes between them are 71% off (mark 50%), and 24 of 27 go the right way. This missed our marks. A search with twice the effort, from another seed, found a lower form, by over 0.02 J/m², in 0 of 40 bare films that keep their phase. The largest gain was 0.00 J/m², or 0% of their mean surface energy. The records give the forms so found, but a film with no such start may have missed as much. One-shot gaps are wider than self-consistent ones by 10% in TiO2, 32% in CeO2, and within 5% of them in our other compounds that had both."], "members": [{"member": "2 layers", "note": "A film that we count as having left this phase is 0.06 J/m² lower in r²SCAN+rVV10.", "r²SCAN+rVV10": 7.3, "one-shot HSE06": 8.06}, {"member": "3 layers", "r²SCAN+rVV10": 7.42, "one-shot HSE06": 8.16}, {"member": "4 layers", "r²SCAN+rVV10": 7.43, "one-shot HSE06": 8.17}, {"member": "5 layers", "r²SCAN+rVV10": 7.42, "one-shot HSE06": 8.17}], "agreement": {"margin": 0.05, "one-shot HSE06 against r²SCAN+rVV10": {"on_each_member's_sign": {"agree": 4, "disagree": 0}, "on_each_pair's_order": {"agree": 3, "disagree": 0, "too_close_to_tell": 3}, "mean_difference": 0.748, "mean_absolute_difference_as_percent_of_the_mean_size": 10.1, "mean_absolute_difference_in_changes_between_members_as_percent_of_their_mean_size": 17.9}}}, {"quantity": "the mean surface stress, in N/m", "methods_and_checks": ["Single points, in VASP unless another code is named, on r²SCAN+rVV10 structures that the learned potential PET-MAD searched, at 0 K with static nuclei. One-shot HSE06 is HSE06's energy and levels on r²SCAN+rVV10's orbitals, without self-consistency. It hasn't been checked against measurements. A search with twice the effort, from another seed, found a lower form, by over 0.02 J/m², in 0 of 40 bare films that keep their phase. The largest gain was 0.00 J/m², or 0% of their mean surface energy. The records give the forms so found, but a film with no such start may have missed as much."], "members": [{"member": "2 layers", "note": "A film that we count as having left this phase is 0.06 J/m² lower in r²SCAN+rVV10.", "r²SCAN+rVV10": 3.62}, {"member": "3 layers", "r²SCAN+rVV10": 3.6}, {"member": "4 layers", "r²SCAN+rVV10": 3.65}, {"member": "5 layers", "r²SCAN+rVV10": 3.62}]}]}